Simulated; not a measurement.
{"formula": "K2NiF4", "space_group": "I4/mmm", "property": "magnetic ordering temperature, exchange couplings and magnons", "method": {"name": "r²SCAN+U (U = 2.4 eV on Ni) fit to collinear orders' energies, with a classical Monte Carlo", "program": "The DFT code and UppASD 6.0.2", "known_error": "On oxides and fluorides with a U it was mostly too low, and came within a quarter of the measured ordering temperature for 7 of 9 in our first test but only 1 of 11 in a second, where it gave 0.1 to 2 times the measured one, and it was far too high for a ferromagnetic iodide."}, "notes": ["The couplings are from the energies of collinear orders, with the relaxed crystal held. 14 runs were made, in cells of up to 28 atoms. The k-meshes have 24 to 60 points.", "The Curie–Weiss temperature is much rougher than an ordering temperature, and can have the wrong sign where couplings compete.", "A coupling's neighbours are the number of such pairs that an atom of its first site has, on average.", "With the same couplings, quantum spins S would have mean-field and Curie–Weiss temperatures (S + 1)/S times as large as these classical ones.", "With a U the couplings and magnons may still be too strong. Classical spins order too low, which can hide that in the temperature.", "The remaining notes are on the crystal's structure and ground state.", "In our tests on five chlorides and bromides, the gap in r²SCAN with a U was up to 1.5 eV too narrow. We have tested no fluoride, whose gap may be several eV too narrow.", "r²SCAN+U can choose the wrong magnetic order, or give one to a crystal that really has none."], "caution": "Some of these results are doubtful; see the notes after them.", "structure": {"cell": {"a": 4.01, "c": 13.039}, "sites": [["K", "4e", 0, 0, 0.3548], ["Ni", "2a", 0, 0, 0], ["F", "4c", 0, 0.5, 0], ["F", "4e", 0, 0, 0.1539]], "relaxed_in": "r²SCAN+U (U = 2.4 eV on Ni)", "starting_structure": "a measured one from the Crystallography Open Database"}, "values": {"neel_temperature_K": 78, "mean_field_temperature_K": 193, "curie_weiss_temperature_K": -199, "model_keeps_the_order": true, "magnon_bandwidth_meV": 50, "fastest_magnon_speed_km_per_s": 21, "mean_spins_with_what_they_induce_μB": {"Ni": 2.0}, "chief_couplings": [{"pair": "Ni–Ni", "distance_Å": 4.01, "neighbours": 4, "spins": "opposed", "J_meV": -12.7}, {"pair": "Ni–Ni", "distance_Å": 5.67, "neighbours": 4, "spins": "parallel", "J_meV": -0.15}, {"pair": "Ni–Ni", "distance_Å": 8.02, "neighbours": 4, "spins": "parallel", "J_meV": -0.07}]}, "measured": ["The measured magnetic order is antiferromagnetic, with neighbouring spins antiparallel in the NiF₂ planes, at low temperature (quoted by Bossini et al., arXiv:1710.03143, 2017).", "The measured Néel temperature is about 96 K (quoted by Bossini et al., arXiv:1710.03143, 2017).", "A real order can be non-collinear, or repeat over a longer distance than any of the few arrangements that are calculated.", "Measured: Néel temperature 97 K (K2NiF4 type).", "Measured: Néel temperature 97 K (tetragonal, three-dimensional ordering)."], "ground_state": {"method": "r²SCAN+U", "program": "dft", "energy_above_hull_meV_per_atom": 0, "magnetic_order": "antiferromagnetic"}, "notes_on_the_results": {"notes": ["They are fitted to E = −Σ J e·e over pairs of unit vectors, so a positive J favours parallel spins. There are 4 couplings, out to 8.0 Å, which take in those of longer bonds. Of the couplings, 1 is too small to tell from none, and taken as none. The fit misses the energies by 0.00 meV per spin, where those energies span 51 meV per spin.", "All of one atom's couplings add up to: Ni +49.8 meV. In such a sum each counts as positive where it favours this order. In the model, parallel spins lie 51 meV per spin above this order, with the structure held.", "In the model this order is stable against every small turn, so no spiral, canting or other order lies lower.", "In one direction its order has next to no stiffness, since its layers or chains are hardly coupled or since couplings cancel, and a lone layer or chain of such spins never quite orders. So the Monte Carlo's figure is only an estimate: the temperature at which the order spreads across the finite sample that was simulated, or across one of its layers. Whether and where the real crystal orders would depend on its anisotropy and on quantum fluctuations, which are left out.", "The magnons are from linear spin-wave theory without anisotropy. The long waves' speed in the slowest direction couldn't be settled."]}, "run_times": {"this_property": ["r²SCAN+U single point, 10 runs (spin-polarised): from 10 s (14 atoms, 48 k-points) to 22 s (28 atoms, 24 k-points) on 4 vCPUs (AMD EPYC), summing to 2.5 min.", "r²SCAN+U single point, 4 runs (28 atoms, spin-polarised): from 12 s (36 k-points) to 15 s (24 k-points) on 16 vCPUs (AMD EPYC), summing to 52 s.", "UppASD, classical Heisenberg Monte Carlo temperature scan with the model's ground state and spin waves (2 spins and 12 couplings per cell, supercells of some thousands of spins): 36 s on 16 vCPUs (Intel Xeon).", "Together these used 34 vCPU-minutes."]}}